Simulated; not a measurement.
{"formula": "LaMg4Ga2", "space_group": "Cmmm", "property": "orbital make-up of the electronic states", "method": {"name": "r²SCAN, with Löwdin's projections of the states", "program": "our DFT code", "known_error": "In our tests on 61 crystals, our DFT code and VASP agreed within 0.05 eV on a centre and 1 point on a share nine times in ten, but another choice of orbitals often changes a share by 10 to 60% of itself, and typically moves a centre by 0.1 eV, or by 0.3 for an early metal's d and 0.7 for a metal's p."}, "notes": ["Our DFT code projects the states on free atoms' orbitals, made orthogonal by Löwdin's method, and our own script averages over energy, so counts and shares are approximate.", "A shell's centre is the mean energy of the middle 80% of its filled states, over all its element's atoms, and its marks are the means around their 10% and 90% points. Its count includes its share of the bonds, so a formally empty shell has one too.", "Energies are from the Fermi level, and states are counted down to −12 eV, or −17 for La 5d, Ga 4s and Ga 4p. A shell may have gaps between its marks, so its centre is a mean and needn't be a level. Weight in a distant band can pull a mark far out, and the centre too.", "Densities of states are of both spins, and are converged to about 5%, except beside narrow peaks and in dips. Those at the Fermi level are averaged over about 0.1 eV, so beside a steep edge they take in its tail.", "The rest of the states lies in shells that aren't named, such as most elements' outer s, or in no orbital, as between the atoms. Most metals' empty p shells aren't projected on, so their neighbours' counts and shares take in part of that weight.", "The d shell of La is wide enough to take in part of the neighbours' states, so its weight in the filled states and at the Fermi level can be too high.", "The f shell of La is empty in the free atom, so its count is mixed in from other states, and its weight in the filled states and at the Fermi level depends much on the projection."], "structure": {"cell": {"a": 4.457, "b": 16.194, "c": 4.434}, "sites": [["La", "2a", 0, 0, 0], ["Mg", "4i", 0, 0.3205, 0], ["Mg", "4j", 0, 0.1773, 0.5], ["Ga", "4j", 0, 0.4236, 0.5]], "relaxed_in": "r²SCAN", "starting_structure": "a calculated one from the Alexandria database"}, "values": {"filled_shells": {"La 5d": {"electrons_per_atom": 2.3, "centre_eV": -1.72, "lower_mark_eV": -5.8, "upper_mark_eV": -0.3}, "La 4f": {"electrons_per_atom": 0.1, "centre_eV": -1.13, "lower_mark_eV": -3.7, "upper_mark_eV": -0.1}, "Ga 4s": {"electrons_per_atom": 1.3, "centre_eV": -6.32, "lower_mark_eV": -7.9, "upper_mark_eV": -2.3}, "Ga 4p": {"electrons_per_atom": 3.0, "centre_eV": -2.05, "lower_mark_eV": -5.1, "upper_mark_eV": -0.5}}, "states_at_the_fermi_level_per_eV_per_atom": 0.42, "mean_states_per_eV_per_atom_in_ranges_from_the_fermi_level": {"−1.5 to 0 eV": 0.54, "−0.3 to 0 eV": 0.45, "0 to 0.3 eV": 0.39, "0 to 1.5 eV": 0.41}, "shares_at_the_fermi_level_percent": {"Ga 4p": 32, "La 5d": 30, "Ga 4s": 4, "La 4f": 3, "the rest": 31}, "states_at_the_fermi_level_per_eV_per_atom_of_its_element": {"La 5d": 0.87, "La 4f": 0.095, "Ga 4s": 0.052, "Ga 4p": 0.47}}, "ground_state": {"method": "r²SCAN", "program": "our DFT code", "energy_above_hull_meV_per_atom": 6, "magnetic_order": "none"}, "notes_on_the_results": {"notes": ["Within 1.5 eV of the Fermi level the density of states, per eV and atom and averaged over about 0.1 eV, is highest (0.83) at the upper end of that range. Within 1.5 eV of the Fermi level it is lowest (0.22) at +0.70 eV."]}, "run_times": {"this_property": ["Our DFT code, r²SCAN single point with density of states (7 atoms, 8×8×8 k-mesh, 15×15×15 k-mesh for the density of states): 19 s on 16 vCPUs (AMD EPYC)."]}}